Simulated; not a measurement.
{"formula": "FeSe2O5", "space_group": "Pbcn", "property": "electric field gradients and quadrupole couplings", "method": {"name": "r²SCAN+U (U = 2.5 eV on Fe)", "program": "dft", "known_error": "In our tests on 74 crystals, none a known magnet or with a U, 83 quadrupole couplings lay typically 10% from the measured ones, but small ones can be far off, and in four salts with nearly degenerate d orbitals Fe's Mössbauer splittings were mostly 1.6 to 3 times too large."}, "notes": ["The gradients are for atoms at rest. Vzz is the tensor's principal value of largest size. A coupling is the size of eQVzz/h, for the isotope's tabulated quadrupole moment Q (Stone, IAEA, INDC(NDS)-0833, 2021). A site's number counts its element's sites in the structure's order.", "The gradients are those of the magnetic state, whose order, uneven filling of the orbitals or slight distortion can give a site a gradient or an asymmetry that the structure's symmetry forbids. Where it makes a site's atoms differ, the largest is given. An NQR line leaves out the hyperfine field of that order, which would split it.", "The remaining notes are on the crystal's structure and ground state.", "In our tests on oxides, the gap in r²SCAN with a U missed measured ones by 0.5 eV on average, and was about as often too wide as too narrow.", "r²SCAN+U can choose the wrong magnetic order, or give one to a crystal that really has none."], "caution": "Some of these results are doubtful; see the notes after them.", "values": {"sites": {"Fe": {"Vzz_1e21_V_per_m2": 18.9, "asymmetry": 0.64}, "Se": {"Vzz_1e21_V_per_m2": -36.8, "asymmetry": 0.49}, "O1": {"Vzz_1e21_V_per_m2": 14.7, "asymmetry": 0.8, "Vzz_axis": "at 29° to its shortest bond (to Se)", "isotope": "17O", "quadrupole_coupling_size_MHz": 9.11, "highest_NQR_line_MHz": 2.49}, "O2": {"Vzz_1e21_V_per_m2": 14.1, "asymmetry": 0.36, "Vzz_axis": "towards a neighbouring Se", "isotope": "17O", "quadrupole_coupling_size_MHz": 8.76, "highest_NQR_line_MHz": 2.56}, "O3": {"Vzz_1e21_V_per_m2": 13.9, "asymmetry": 0.1, "Vzz_axis": "towards a neighbouring Se", "isotope": "17O", "quadrupole_coupling_size_MHz": 8.58, "highest_NQR_line_MHz": 2.57}}}, "structure": {"cell": {"a": 6.804, "b": 10.526, "c": 6.21}, "sites": [["Fe", "4c", 0, 0.0584, 0.25], ["Se", "8d", 0.1321, 0.3452, 0.0354], ["O", "4c", 0, 0.4301, 0.25], ["O", "8d", 0.1558, 0.0709, 0.5523], ["O", "8d", 0.1919, 0.2099, 0.1589]], "relaxed_in": "r²SCAN+U (U = 2.5 eV on Fe)", "starting_structure": "a calculated one from the Alexandria database"}, "ground_state": {"method": "r²SCAN+U", "program": "dft", "energy_above_hull_meV_per_atom": 32, "magnetic_order": "antiferromagnetic"}, "notes_on_the_results": {"notes": ["By Löwdin's projections, O1's p orbital along the axis of Vzz holds 1.36 electrons, and the two across it 1.78 each on average; O2's p orbital along the axis of Vzz holds 1.42 electrons, and the two across it 1.82 each on average; O3's p orbital along the axis of Vzz holds 1.41 electrons, and the two across it 1.80 each on average. These counts move charge from anions to cations, so they compare only between sites with like neighbours, and to about 0.03 electron. In our tests such counts followed large changes of a gradient, but not always those of about 10%.", "Where the asymmetry is near 1, Vzz's sign and axis say little.", "The remaining notes are on the crystal's structure and ground state.", "The electrons with a U may settle in several states, and this is the lowest that a search found in this cell."]}, "run_times": {"this_property": ["r²SCAN+U single point with electric field gradients (32 atoms, 90 k-points, spin-polarised): 76 s on 16 vCPUs (AMD EPYC).", "r²SCAN+U single point (32 atoms, 90 k-points, spin-polarised): 85 s on 16 vCPUs (AMD EPYC).", "Together these used 43 vCPU-minutes."]}}